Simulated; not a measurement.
{"formula": "Ca2NAt", "space_group": "R-3m", "property": "lattice thermal conductivity", "of": {"temperature_K": 600}, "method": {"name": "the phonons' Boltzmann equation with three-phonon, four-phonon and isotope scattering, and wave-like tunnelling between branches, on forces from r²SCAN", "program": "The DFT code, phono3py 4.13 and FourPhonon 1.3, with our own scripts for the force constants", "known_error": "In our tests near 300 K, some in PBEsol, crystals that were too anharmonic for this method or had imaginary modes came out at 0.3 to 4 times the measured value."}, "notes": ["The crystal is taken as perfectly ordered, and any mixing of its elements on one kind of site, as in a solid solution, would usually lower the conductivity, and greatly if their masses differ widely.", "At is taken as one isotope, and the defects that radioactive decay leaves in a real crystal, which lower its conductivity, are left out.", "Wavevectors q are in the reciprocal axes of the conventional cell.", "The vibrations are calculated without spin–orbit coupling, which can shift them with such heavy atoms.", "The remaining notes are on the crystal's structure and ground state.", "Nearly all the compounds of At from which the hull is built are copies of like elements' compounds, so a missing competing phase is likelier than usual.", "Spin–orbit coupling, left out unless a result names it, is strong in At. In our r²SCAN tests it raised four astatides' formation energies by 0.2 eV per At atom, lowered KAtF₄'s by as much, and narrowed the astatides' gaps by up to 0.9 eV.", "The gap in r²SCAN is typically 20 to 30% too narrow, by our tests.", "With spin–orbit coupling a gap in r²SCAN is usually too narrow, so it needn't be nearer the real one than the gap without."], "caution": "Some of these results are doubtful; see the notes after them.", "structure": {"cell": {"a": 3.851, "c": 22.293}, "sites": [["Ca", "6c", 0, 0, 0.2803], ["N", "3a", 0, 0, 0], ["At", "3b", 0, 0, 0.5]], "relaxed_in": "r²SCAN", "starting_structure": "a guess, made by putting other elements into another crystal's structure, with its cell estimated from like compounds, by learned potentials and a fit to DFT's volumes"}, "values": {"conductivity_W_per_m_K": null}, "ground_state": {"method": "r²SCAN", "program": "dft", "energy_above_hull_meV_per_atom": 0, "magnetic_order": "none"}, "notes_on_the_results": {"notes": ["The conductivity isn't settled, since at 600 K the calculated widths of its phonons are on average 10.1% of their frequencies, and we trust this perturbation theory only up to 8%. The fitted force constants give no imaginary phonon.", "The solution itself came to 1.64 W/(m K), as a mean over directions. That and the figures below may be far off, and count as no values. In our tests, crystals that were too anharmonic mostly came out at 0.4 to 0.9 times their measured conductivities, but CuI at 4 times. The force constants were fitted to the forces in 108 randomly displaced supercells, with Born charges found by perturbation theory with r²SCAN.", "By direction, the solution came to 1.92 W/(m K) in the plane of a and b, and 1.10 along c.", "The heat capacity is 1.70 MJ/(m³ K). In displacements as large as classical thermal motion's, the cubic forces are 22% of the harmonic ones. The strongest bonds set that figure, which says little of a loosely held atom. Over all the modes, most of which carry little heat, the phonons' widths are on average 10.1% of their frequencies. Four-phonon collisions make 19% of the scattering of those that carry the heat.", "Half of the heat is carried by phonons below 50 cm⁻¹, and nine tenths below 197, in a spectrum that reaches 456. Half is carried by free paths of over 8.1 nm, in modes that hold 2.0% of the heat capacity. Half is carried by phonons that are faster than 2.2 km/s, and half by those that live longer than 4.7 ps. These medians follow whichever modes still carry the heat, so more scattering can raise them.", "By frequency, in steps of 50 cm⁻¹ from zero, the shares of the heat are 50, 30, 7, 4, 3 and 2%, with 5% above 300. By branch, counted from the lowest at each wavevector, the first 6 carry 14, 30, 33, 3, 4 and 3%, and the other 6 together 12%.", "These are the 8 modes with the largest shares of the heat on this mesh of 3,969 wavevectors, each with its number of equivalent wavevectors, its frequency, speed and lifetime, and their joint share: branch 3 at q = (0, 0, 1/3), ×2, 20 cm⁻¹, 4.0 km/s, 85 ps, 4.4%; branch 3 at q = (1/21, 0, 0), ×6, 21 cm⁻¹, 4.3 km/s, 26 ps, 3.8%; branch 2 at q = (1/21, 0, 1/3), ×6, 18 cm⁻¹, 2.6 km/s, 55 ps, 2.7%; branch 2 at q = (0, 1/21, 1/3), ×6, 18 cm⁻¹, 2.6 km/s, 45 ps, 2.2%; branch 3 at q = (0, 1/21, 1/3), ×6, 27 cm⁻¹, 3.6 km/s, 23 ps, 2.2%; branch 2 at q = (1/21, 0, 0), ×6, 12 cm⁻¹, 2.5 km/s, 42 ps, 2.1%; branch 1 at q = (1/21, 0, 1/3), ×6, 16 cm⁻¹, 2.2 km/s, 39 ps, 1.4%; branch 3 at q = (1/21, 0, 1/3), ×6, 28 cm⁻¹, 3.8 km/s, 11 ps, 1.1%. The modes nearest Γ also stand for the longer waves that the mesh misses, so their shares, and those of the lowest frequencies, depend on the mesh. The four-phonon rates are sampled at random, so the lifetime and share of a mode that is scattered mostly that way can be far off.", "It would be 24% higher without four-phonon scattering, the same with one isotope of each element, and 2% lower by relaxation times, which treat every collision as resisting the flow. Tunnelling between modes gives 12% of it, or 0.20 W/(m K), which is left out of the shares of the heat above. Our own correction for the longest sound waves, which phono3py's mesh samples poorly, gives 8% of the conductivity. In grains of 100 nm, whose walls scatter every phonon, it is 1.35 W/(m K), or 82% as much. That includes 0.20 W/(m K) of tunnelling, which was calculated again with the walls' scattering added to the modes' widths. Of the heat in those grains, tunnelling aside, half is carried below 63 cm⁻¹ and nine tenths below 216, and the lowest three branches carry 71%. With tunnelling, the conductivity within such a grain is 1.67 W/(m K) along a, 1.67 along b and 0.71 along c. Tunnelling isn't calculated again for the mean values without four-phonon scattering and with one isotope of each element, but is held at 0.20 W/(m K).", "By the fitted force constants, the lowest optical mode at Γ is 70 cm⁻¹, moving the atoms mostly perpendicular to c, with 60% of its kinetic energy on Ca and 31% on At; and the lowest mode of the waves that double the cell, at q = (0, 0, 3/2), is 38 cm⁻¹, moving the atoms mostly perpendicular to c, with 99% of its kinetic energy on At. Under 40 cm⁻¹ the fit can be off by tens of cm⁻¹, and can hide a weak instability. A mode can be low because its atoms are heavy, so these shares needn't show which atom is held most loosely.", "At 600 K its phonons are strongly damped. Heat then also shifts their frequencies, which is left out, and can change the value by a third or more.", "A separate calculation of its harmonic spectrum, by frozen waves, found no imaginary mode at its own wavevectors."]}, "run_times": {"this_property": ["Drawing of randomly displaced supercells: 1 s on 4 vCPUs (AMD EPYC).", "r²SCAN single point, 108 runs: from 18 s (16 atoms, 2×2×2 k-mesh) to 90 s (32 atoms, 2×2×2 k-mesh) on 4 vCPUs (Intel Xeon), summing to 80 min.", "r²SCAN single point, 4 runs (32 atoms, 12 k-points): 14 to 37 s each on 16 vCPUs, summing to 1.9 min.", "r²SCAN DFPT permittivity and Born charges with their ground state (4 atoms, 196 k-points, 256-point k-mesh for the field's response in a reduced basis, 2,160-point k-mesh for the sum of the electric susceptibility): 5.5 min on 4 vCPUs (Intel Xeon).", "phono3py and FourPhonon, phonon Boltzmann transport with three-phonon scattering and randomly sampled four-phonon processes, after a fit of force constants to given forces (4 atoms, 3,969 three-phonon q-points): 4.1 min on 16 vCPUs (AMD EPYC).", "Together these used 7.3 vCPU-hours."]}}